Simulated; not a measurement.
{"formula": "InAl3As4", "space_group": "P-43m", "property": "barrier to an ion's migration", "of": {"ion": "Al", "charge": 3, "mechanism": "interstitial", "path": "the easiest"}, "method": {"name": "HSE06 in a supercell, on paths from nudged elastic bands in the learned potential PET-MAD", "program": "The DFT code, with UPET 0.3.1 and ASE 3.30 for the paths", "known_error": "In our tests on 21 barriers of charged defects in insulators, nearly all of them vacancies, HSE06 missed the measured one by 0.16 eV on average and was too low in 17, where r²SCAN missed by 0.13 eV; none of those had a charge of over 2, for which supercells err more."}, "notes": ["The barrier is the least energy, above the lowest form of one isolated interstitial, at which the hops that were found join into an endless path. The energy to make the interstitial, its binding to other defects, and zero-point motion are left out.", "The supercell has 64 atoms and repeats every 11.6 Å, with the crystal's lattice held. The interstitial is made by adding Al³⁺, against a uniform background charge, so no polaron goes with it. A real interstitial may take a lower charge than that. The lattice is r²SCAN's, and HSE06's own could give another barrier. The potential has no notion of charge, so its own energies may be those of another charge.", "The potential's own values, the hops' lengths and the size corrections come from structures that the learned potential PET-MAD relaxed and DFT didn't. The potential was trained on r²SCAN, and has no notion of charge.", "Each energy has its own size correction, for the strain between the defect and its periodic copies, which the potential finds in a cell of 256 atoms.", "HSE06 samples the supercell's whole zone with one special k-point.", "The search follows a limited number of forms and hops, and can miss a lower path.", "Fixed settings of the search for hops, unless a run says otherwise: BFGS relaxes the defect's forms to 0.015 eV/Å or for 150 steps, whichever comes first. A band starts with 5 to 9 images between its ends, and has springs of 1 eV/Å² and the improved tangent. FIRE moves it to 0.3 eV/Å or for 25 steps, and then, with its top image climbing and looser limits for the others, to 0.04 eV/Å or for 80 steps. A band that passes a resting place is split there. A top image that hasn't settled is then moved on its own, by BFGS. A hop is given up if its ends relax to other places, if over 0.12 eV/Å is left on its top image, or if an atom jumps over 2.2 Å between images. In a larger cell BFGS relaxes each form and saddle to 0.01 eV/Å or for 110 steps, with a saddle kept from moving along its band. Any band still running 120 minutes into the search is stopped, and so is any relaxation at 180 minutes.", "Fixed settings of DFT's correction of a hop: it takes up to 10 quasi-Newton steps, which start from the potential's force constants and move no atom over 0.2 Å. They end once the next is predicted to change the energy by under 0.02 eV, or 0.06 after the last that is allowed, and that change is added. A saddle whose first forces reach 0.15 eV/Å (rms) is also tested by a step off it, if any step is left. HSE06 takes its own such steps after the semilocal functional's, from that one's geometry and force constants wherever it has settled the cell.", "The remaining notes are on the crystal's structure and ground state.", "The gap in r²SCAN is typically 20 to 30% too narrow, by our tests."], "values": {"barrier_eV": 1.44, "path_crosses_the_crystal": "in all three directions", "hops_calculated_in_DFT": [{"between": "form B and form C", "length_Å": 2.53, "direction": "along ⟨111⟩", "saddle_above_the_lowest_form_eV": 1.44}], "neighbours_of_the_moving_ion": {"at_the_limiting_saddle": "3 As at 2.46 to 2.50 Å, 2 Al at 2.69 Å and 1 In at 2.74 Å", "nearest_other_atom_there": "As at 3.35 Å", "nearest_As_there_had_they_not_moved": "2.46 to 2.56 Å"}, "size_correction_in_the_barrier_eV": 0.03, "by_the_learned_potential_alone": {"barrier_eV": 1.33, "energies_along_the_limiting_hop_without_size_correction_eV": [0.41, 0.66, 1.12, 1.3, 1.04, 0.69, 0.6], "limiting_hop_bows_by_Å": 0.0}}, "structure": {"cell": {"a": 5.78}, "sites": [["In", "1a", 0, 0, 0], ["Al", "3c", 0, 0.5, 0.5], ["As", "4e", 0.2606, 0.2606, 0.2606]], "relaxed_in": "r²SCAN", "starting_structure": "an ordered model of a disordered alloy, made by putting other elements into a structure from the Materials Project or the Crystallography Open Database and relaxing it with the learned potential PET-OMat"}, "ground_state": {"method": "r²SCAN", "program": "dft", "energy_above_hull_meV_per_atom": 11, "magnetic_order": "none"}, "notes_on_the_results": {"notes": ["As the potential relaxes it, without DFT, the interstitial can rest in several forms. Form A is at (0.50, 0.50, 0.50), with 4 As at 2.46 Å and 6 Al at 3.00 Å. Form B, which is 0.43 eV higher, is at (0.00, 0.00, 0.50), with 4 As at 2.53 Å, 4 Al at 2.99 Å and 2 In at 3.07 Å. Form C, which is 0.74 eV higher, is at (0.26, 0.26, 0.74), with 3 Al at 2.64 Å, 6 As at 2.78 to 3.03 Å and 1 In at 2.78 Å.", "For comparison, r²SCAN by the DFT code puts the limiting saddle 1.45 eV above the same form of the interstitial, with the same correction for the cell's size, where HSE06 has 1.44.", "On the interstitial and the saddle as r²SCAN had relaxed them, HSE06 found forces of 0.04 and 0.04 eV/Å (rms), so small that the gain from relaxing was only estimated.", "In the supercell the potential has 1.30 eV for the saddle that limits its own easiest path, and on the same structures, with no atom moved, a second potential, PET-OMat, has 0.98 eV."]}, "run_times": {"this_property": ["HSE06 single point, 3 runs: from 9 s (8 atoms, 32 k-points) to 81 s (65 atoms, 1 k-point, charged cell) on 16 vCPUs (AMD EPYC), summing to 2.8 min.", "r²SCAN single point, 8 runs: from 8 s (8 atoms, 32 k-points) to 68 s (65 atoms, 1 k-point, charged cell) on 4 vCPUs, summing to 5.5 min.", "The learned potential PET-MAD, relaxations and nudged elastic bands for an interstitial's hops (65 atoms, at least 4 paths, minima and saddles relaxed again with 257 atoms): 65 s on 16 vCPUs (Intel Xeon).", "The learned potential PET-MAD, finite-difference Hessian to precondition DFT's steps, 2 runs (65 atoms): 59 to 60 s each on 4 vCPUs (AMD EPYC).", "Together these used 92 vCPU-minutes."]}}